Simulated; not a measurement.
{"material": "amorphous SiO₂/largely crystalline HfO₂ with an oxide layer of 75% Ge and 25% Pa", "family": "dipole layers between amorphous silica and largely crystalline hafnia", "design": {"dopant": "Pa", "codopant": "Ge", "share": 75}, "added_cations_1e14_per_cm2": {"Ge": 5.44, "Pa": 1.81}, "method": "Learned potentials made this structure. NEP89 quenched the two films, and PET-MAD relaxed them, and then, with every mass set to 25 u, melted the middle of the stack at 5000 K, held it at 3200 K for 4.5 ps, cooled it to 1400 K in 9 ps and then to 100 K, and relaxed it. r²SCAN at 500 eV (PAW, Γ point, dipole correction) then relaxed it for up to 12 steps, towards 0.12 eV/Å. Atoms tagged 0 stayed where the potentials put them, and those tagged 2 moved as one body. The undoped stacks' and crystalline oxides' values were calculated beforehand in the DFT code, with the same PAW files. A threshold shift is the vacuum step of a blank, which is the same stack with a layer of HfO₂, less this stack's.", "check_against_measurements": "This method missed its check: for six elements, differences between mean shifts were 0.32 V off, where 0.25 was allowed and predicting no change gives 0.44. That supports a large change's direction, and not its size. The other quantities are unchecked. No measured shift was compared for Ge. No measured shift was compared for Pa.", "limits": "There is no silicon channel, gate metal or fixed charge, and the layer was put at the interface by hand. The potentials have no explicit long-range electrostatics. PET-MAD's energies favour large dipoles more than r²SCAN's do, so it probably exaggerates differences between layers. The slab's free faces can set its gap. The melt's height is fixed by an assumed volume for each oxide, which the added thickness mostly repeats.", "note": "This is one small glass. Its step scatters from glass to glass by 0.6 to 1.2 V, depending on the layer, so only the mean of many is a prediction. A state's shares are as the DFT code divides it among the atoms, and another division would give other shares.", "zero_of_the_shifts": "The blank only adds HfO₂ to HfO₂, which should shift nothing, yet its vacuum step lies 0.26 ± 0.05 V from that of the stack with no layer, for an unknown cause. So the zero of these shifts is unsure by about that much, and those from the blank were mostly more negative than the measured ones. This layer's mean shift is negative from the blank and positive from the stack with no layer, so the calculation doesn't show which way it moves a threshold.", "threshold_shift_of_all_cells_V": {"mean": -0.126, "standard_error": 0.066, "cells": 125, "mean_from_the_stack_with_no_layer": 0.135}, "r2SCAN": {"vacuum_step_hafnia_less_silica_eV": -1.215, "slab_gap_eV": 3.087, "highest_filled_state_shares": {"Si": 0.0, "O": 0.95, "Hf": 0.02, "Pa": 0.01, "Ge": 0.02}, "lowest_empty_state_shares": {"Si": 0.0, "O": 0.12, "Hf": 0.02, "Pa": 0.85, "Ge": 0.01}, "threshold_shift_V": -0.702, "largest_force_left_eV_per_angstrom": 0.622, "dopants": {"Ge": {"effective_coordination_number": 4.19, "oxygen_bond_angstrom": 1.772, "share_of_its_oxygens_on_Si": 0.13, "share_of_its_oxygens_on_Hf": 0.61}, "Pa": {"effective_coordination_number": 6.52, "oxygen_bond_angstrom": 2.248, "share_of_its_oxygens_on_Si": 0.0, "share_of_its_oxygens_on_Hf": 0.79}}, "Si_O_Si_bridges": 46, "oxygens_on_one_Si": 4, "O_O_bonds": 0}, "structure_from_the_learned_potentials": {"cell_angstrom": [10.5, 10.5, 29.0], "elements": "Si Si O O Si O Si O O O O O Si O O O Si O O O O Si O O Si O O O O O Si O O O O O O Si O O Si O O O Si O O O O O O Si O Si O O O Si O Si Si O Si Si Si Si Si O Si O Si O O O O Hf O Hf O O Hf O O Hf Hf Hf O Hf Hf O Hf O O O O O O O O Hf Hf O O O Hf Hf O Hf O O O O O Hf O O Hf Hf O O O Hf O O O O O Hf O O O Hf Hf O O O O Hf Hf Hf O O O O O O O O O O O Pa O Ge O O O Ge O O Ge Pa O Ge O O O Ge Ge", "tags": "1110110010101001010011110011100110001110111001110010000001111010000001102221222211111211211112222121222122122211211222111121112111222122112121211111111111111111111111111", "positions_angstrom": [[8.945, 7.087, 11.465], [0.497, 3.3, 12.153], [9.454, 7.561, 9.98], [8.092, 8.083, 7.664], [0.163, 2.568, 9.094], [7.787, 8.142, 11.981], [3.524, 4.917, 7.689], [3.116, 3.634, 6.745], [1.834, 9.722, 10.28], [4.098, 6.416, 5.197], [4.09, 3.261, 11.248], [0.769, 2.7, 5.768], [1.683, 9.56, 11.909], [2.774, 8.664, 6.167], [2.64, 6.227, 7.33], [7.628, 1.474, 9.611], [5.498, 5.743, 5.83], [0.377, 3.555, 10.463], [1.29, 6.825, 5.242], [4.812, 10.078, 5.761], [3.96, 8.365, 10.115], [4.337, 4.688, 10.544], [10.447, 4.39, 13.222], [3.85, 0.574, 10.637], [6.309, 0.128, 5.955], [5.06, 5.32, 7.336], [7.488, 6.846, 14.596], [3.864, 5.97, 11.417], [3.385, 4.655, 9.248], [6.863, 2.955, 7.399], [2.055, 2.389, 6.724], [5.17, 2.1, 9.12], [5.18, 8.07, 12.285], [10.346, 6.828, 7.583], [1.585, 2.335, 8.282], [8.13, 5.674, 8.677], [0.09, 9.823, 11.98], [7.096, 0.661, 10.916], [5.997, 1.594, 11.624], [6.619, 6.899, 5.773], [9.9, 0.685, 11.412], [10.23, 1.164, 9.866], [6.402, 7.176, 10.021], [3.594, 10.123, 8.196], [2.75, 7.057, 5.936], [8.166, 5.661, 11.248], [5.921, 4.674, 10.131], [6.362, 9.774, 10.498], [6.418, 1.572, 5.196], [9.166, 7.465, 5.342], [8.374, 0.326, 11.761], [3.431, 10.082, 6.59], [10.021, 4.987, 5.831], [7.791, 7.989, 6.056], [2.642, 0.963, 6.226], [6.151, 4.342, 5.222], [6.517, 0.387, 7.54], [3.764, 7.573, 11.533], [9.996, 7.156, 12.64], [3.341, 9.835, 9.733], [4.722, 1.908, 10.67], [9.66, 3.036, 7.751], [7.135, 5.707, 9.983], [9.029, 7.041, 8.503], [10.364, 6.546, 5.972], [6.956, 3.012, 5.766], [6.589, 1.735, 8.426], [8.534, 3.008, 5.369], [9.867, 3.431, 6.177], [10.193, 1.919, 12.388], [6.406, 8.313, 11.168], [7.341, 9.453, 5.503], [5.969, 7.324, 23.798], [8.362, 9.073, 21.79], [3.162, 0.323, 23.745], [5.522, 3.681, 18.36], [5.64, 2.074, 21.987], [9.779, 0.32, 22.276], [5.969, 0.324, 23.798], [3.112, 9.074, 21.788], [0.336, 7.087, 18.269], [9.543, 3.853, 20.186], [9.556, 5.435, 18.028], [2.89, 1.878, 19.644], [6.724, 5.157, 15.51], [7.113, 9.073, 23.375], [9.618, 7.178, 20.138], [8.344, 2.216, 19.66], [4.527, 7.324, 22.271], [1.43, 2.521, 18.319], [2.982, 9.125, 19.686], [4.178, 1.978, 18.129], [1.91, 10.104, 16.976], [5.64, 5.573, 21.986], [3.111, 2.075, 21.789], [0.72, 0.32, 23.801], [3.111, 5.577, 21.789], [5.689, 3.378, 16.314], [8.41, 3.824, 23.75], [8.208, 5.488, 19.586], [1.865, 5.571, 23.376], [5.969, 3.825, 23.8], [0.39, 9.072, 21.988], [1.374, 5.088, 18.758], [7.114, 5.573, 23.376], [1.865, 2.071, 23.376], [6.904, 1.655, 14.277], [7.114, 2.072, 23.376], [0.719, 3.822, 23.804], [3.16, 3.823, 23.744], [10.12, 6.372, 15.318], [4.319, 7.322, 20.174], [8.361, 2.074, 21.792], [5.599, 7.22, 18.403], [9.753, 8.758, 18.048], [3.161, 7.324, 23.747], [9.777, 7.321, 22.276], [4.528, 3.824, 22.272], [4.326, 0.324, 20.131], [7.136, 7.214, 19.662], [6.827, 9.726, 19.057], [3.023, 5.692, 19.699], [0.389, 5.571, 21.989], [6.476, 8.023, 16.843], [6.712, 1.871, 18.528], [4.352, 5.565, 18.243], [0.389, 2.072, 21.991], [5.443, 0.277, 18.178], [1.294, 1.484, 15.053], [1.792, 0.198, 19.619], [0.721, 7.321, 23.801], [1.866, 9.07, 23.375], [9.777, 3.821, 22.277], [0.451, 8.983, 14.929], [8.41, 7.324, 23.751], [8.411, 0.322, 23.749], [5.976, 0.068, 16.23], [8.52, 8.987, 19.624], [4.529, 0.325, 22.273], [9.33, 7.893, 14.357], [5.64, 9.074, 21.985], [9.251, 0.389, 20.083], [8.361, 5.575, 21.791], [3.992, 3.788, 20.063], [2.008, 2.943, 12.655], [1.812, 7.476, 19.63], [6.945, 3.916, 19.859], [3.531, 8.821, 15.066], [1.738, 7.38, 16.897], [4.056, 1.797, 14.349], [0.539, 3.863, 16.193], [5.642, 8.226, 14.975], [9.46, 2.6, 17.979], [10.022, 4.66, 14.959], [5.848, 4.225, 13.91], [7.752, 9.391, 14.521], [4.305, 8.971, 18.164], [5.524, 2.699, 14.635], [8.975, 0.684, 16.173], [6.777, 5.371, 17.718], [2.434, 1.636, 13.75], [0.406, 1.011, 16.91], [2.408, 8.11, 12.234], [1.962, 8.719, 15.822], [2.414, 0.13, 12.856], [5.004, 6.397, 15.364], [8.41, 4.152, 15.254], [0.212, 3.946, 17.988], [7.473, 0.417, 15.345]]}, "structure_after_r2SCAN": {"cell_angstrom": [10.5, 10.5, 29.0], "elements": "Si Si O O Si O Si O O O O O Si O O O Si O O O O Si O O Si O O O O O Si O O O O O O Si O O Si O O O Si O O O O O O Si O Si O O O Si O Si Si O Si Si Si Si Si O Si O Si O O O O Hf O Hf O O Hf O O Hf Hf Hf O Hf Hf O Hf O O O O O O O O Hf Hf O O O Hf Hf O Hf O O O O O Hf O O Hf Hf O O O Hf O O O O O Hf O O O Hf Hf O O O O Hf Hf Hf O O O O O O O O O O O Pa O Ge O O O Ge O O Ge Pa O Ge O O O Ge Ge", "tags": "1110110010101001010011110011100110001110111001110010000001111010000001102221222211111211211112222121222122122211211222111121112111222122112121211111111111111111111111111", "positions_angstrom": [[8.911, 7.111, 11.43], [0.573, 3.238, 12.094], [9.494, 7.542, 9.962], [8.092, 8.083, 7.664], [0.169, 2.547, 9.077], [7.742, 8.182, 11.784], [3.524, 4.917, 7.689], [3.116, 3.634, 6.745], [1.792, 9.672, 10.26], [4.098, 6.416, 5.197], [4.042, 3.239, 11.229], [0.769, 2.7, 5.768], [1.65, 9.486, 11.893], [2.774, 8.664, 6.167], [2.64, 6.227, 7.33], [7.629, 1.522, 9.609], [5.498, 5.743, 5.83], [0.478, 3.501, 10.427], [1.29, 6.825, 5.242], [4.812, 10.078, 5.761], [3.944, 8.353, 10.085], [4.345, 4.665, 10.541], [10.645, 4.517, 12.982], [3.779, 0.571, 10.619], [6.309, 0.128, 5.955], [5.06, 5.32, 7.336], [7.654, 6.809, 14.249], [3.901, 5.949, 11.423], [3.388, 4.663, 9.247], [6.863, 2.955, 7.399], [2.055, 2.389, 6.724], [5.158, 2.075, 9.112], [5.207, 8.07, 12.187], [10.346, 6.828, 7.583], [1.585, 2.335, 8.282], [8.13, 5.674, 8.677], [0.079, 9.856, 12.002], [7.078, 0.654, 10.868], [5.957, 1.555, 11.602], [6.619, 6.899, 5.773], [9.874, 0.696, 11.391], [10.222, 1.146, 9.841], [6.336, 7.143, 9.898], [3.594, 10.123, 8.196], [2.75, 7.057, 5.936], [8.123, 5.689, 11.237], [5.924, 4.629, 10.115], [6.317, 9.803, 10.371], [6.418, 1.572, 5.196], [9.166, 7.465, 5.342], [8.354, 0.29, 11.696], [3.431, 10.082, 6.59], [10.021, 4.987, 5.831], [7.791, 7.989, 6.056], [2.642, 0.963, 6.226], [6.151, 4.342, 5.222], [6.517, 0.387, 7.54], [3.765, 7.552, 11.506], [9.986, 7.217, 12.588], [3.3, 9.818, 9.723], [4.672, 1.885, 10.649], [9.66, 3.036, 7.751], [7.109, 5.694, 9.956], [9.029, 7.041, 8.503], [10.364, 6.546, 5.972], [6.956, 3.012, 5.766], [6.589, 1.735, 8.426], [8.534, 3.008, 5.369], [9.867, 3.431, 6.177], [10.095, 1.97, 12.345], [6.357, 8.32, 11.0], [7.341, 9.453, 5.503], [6.23, 6.922, 23.037], [8.622, 8.671, 21.03], [3.422, -0.078, 22.984], [5.731, 3.365, 17.747], [5.9, 1.672, 21.226], [10.039, -0.082, 21.515], [6.229, -0.077, 23.037], [3.372, 8.673, 21.028], [0.552, 6.59, 17.448], [9.782, 3.394, 19.409], [9.721, 4.974, 17.421], [3.166, 1.569, 18.976], [6.924, 5.019, 14.988], [7.373, 8.671, 22.614], [9.84, 6.815, 19.347], [8.481, 1.718, 18.899], [4.788, 6.922, 21.51], [1.614, 2.155, 17.866], [3.199, 8.763, 18.796], [4.487, 1.625, 17.491], [2.31, 9.263, 16.862], [5.9, 5.171, 21.225], [3.372, 1.673, 21.028], [0.98, -0.081, 23.04], [3.372, 5.175, 21.028], [5.758, 3.349, 15.723], [8.67, 3.423, 22.989], [8.39, 5.124, 18.92], [2.125, 5.169, 22.615], [6.229, 3.423, 23.039], [0.65, 8.671, 21.227], [1.514, 4.728, 18.221], [7.374, 5.171, 22.615], [2.125, 1.67, 22.615], [7.22, 1.699, 13.986], [7.374, 1.671, 22.616], [0.98, 3.42, 23.043], [3.42, 3.422, 22.983], [10.204, 6.325, 15.287], [4.544, 6.988, 19.388], [8.621, 1.673, 21.031], [5.837, 6.824, 17.671], [10.094, 8.452, 17.327], [3.421, 6.922, 22.986], [10.037, 6.92, 21.515], [4.788, 3.423, 21.511], [4.518, -0.07, 19.384], [7.336, 6.955, 19.03], [7.266, 10.067, 18.893], [3.214, 5.372, 18.983], [0.649, 5.17, 21.228], [7.17, 8.128, 16.646], [7.027, 1.687, 17.497], [4.57, 5.14, 17.6], [0.649, 1.67, 21.23], [5.789, 0.012, 17.66], [1.636, 1.032, 15.304], [1.97, -0.099, 18.967], [0.981, 6.92, 23.04], [2.126, 8.669, 22.614], [10.037, 3.42, 21.516], [0.848, 8.758, 14.661], [8.67, 6.922, 22.99], [8.671, -0.08, 22.988], [6.187, -0.106, 15.639], [8.677, 8.588, 18.841], [4.789, -0.077, 21.512], [9.535, 7.958, 14.329], [5.9, 8.673, 21.224], [9.757, -0.014, 19.196], [8.621, 5.174, 21.03], [4.224, 3.407, 19.376], [1.976, 2.722, 12.749], [2.046, 7.131, 18.82], [7.178, 3.473, 19.23], [3.882, 8.527, 14.603], [2.148, 6.683, 16.172], [4.231, 1.655, 13.989], [0.845, 3.768, 15.746], [6.039, 8.26, 14.787], [9.738, 2.087, 17.326], [10.245, 4.626, 14.714], [6.017, 4.147, 13.379], [7.986, 9.377, 14.09], [4.776, 8.654, 17.442], [5.678, 2.598, 14.112], [9.252, 0.182, 15.864], [7.064, 5.086, 17.202], [2.488, 1.426, 13.824], [0.601, 0.183, 17.025], [2.36, 8.011, 12.159], [2.373, 8.219, 15.399], [2.458, -0.024, 12.846], [5.436, 6.467, 15.57], [8.628, 4.087, 14.858], [0.389, 3.491, 17.502], [7.778, 0.403, 14.979]]}, "run_times": ["melt and quench of 2 cells with the learned potential PET-MAD, 64 runs (169 atoms): 3,075 to 6,263 s each on 4 vCPUs (AMD EPYC, Intel Xeon).", "r²SCAN relaxation, 128 runs (169 atoms): 196 to 2,552 s each on 16 vCPUs (AMD EPYC, Intel Xeon).", "HSE06 single point, 4 runs (169 atoms): 433 to 587 s each on 16 vCPUs (AMD EPYC)."]}